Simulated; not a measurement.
{"formula": "SrAuZn2Ga", "space_group": "Imm2", "property": "orbital make-up of the electronic states", "method": {"name": "r²SCAN, with Löwdin's projections of the states", "program": "our DFT code", "known_error": "In our tests on 61 crystals, our DFT code and VASP agreed within 0.05 eV on a centre and 1 point on a share nine times in ten, but another choice of orbitals often changes a share by 10 to 60% of itself, and typically moves a centre by 0.1 eV, or by 0.3 for an early metal's d and 0.7 for a metal's p."}, "notes": ["Our DFT code projects the states on free atoms' orbitals, made orthogonal by Löwdin's method, and our own script averages over energy, so counts and shares are approximate.", "A shell's centre is the mean energy of the middle 80% of its filled states, over all its element's atoms, and its marks are the means around their 10% and 90% points. Its count includes its share of the bonds, so a formally empty shell has one too.", "In our tests against measurement (in arXiv:1505.05245 and arXiv:2007.11150), r²SCAN put the d states of Zn and Cd 1.6 to 3.2 eV too high.", "Energies are from the Fermi level, and states are counted down to −12 eV, or −17 for Zn 3d, Ga 4s and Ga 4p. A shell may have gaps between its marks, so its centre is a mean and needn't be a level. Weight in a distant band can pull a mark far out, and the centre too.", "Densities of states are of both spins, and are converged to about 5%, except beside narrow peaks and in dips. Those at the Fermi level are averaged over about 0.1 eV, so beside a steep edge they take in its tail.", "The rest of the states lies in shells that aren't named, such as most elements' outer s, or in no orbital, as between the atoms. Most metals' empty p shells aren't projected on, so their neighbours' counts and shares take in part of that weight.", "The empty d shell of Sr is projected on for the shares, and not for the counts.", "The d shell of Sr is wide enough to take in part of the neighbours' states, so its weight at the Fermi level can be too high.", "These states are calculated without spin–orbit coupling, which would split Au 5d."], "values": {"filled_shells": {"Au 5d": {"electrons_per_atom": 9.7, "centre_eV": -4.89, "lower_mark_eV": -6.1, "upper_mark_eV": -3.7}, "Zn 3d": {"electrons_per_atom": 10.0, "centre_eV": -7.46, "lower_mark_eV": -7.8, "upper_mark_eV": -7.0}, "Ga 4s": {"electrons_per_atom": 1.6, "centre_eV": -6.36, "lower_mark_eV": -8.7, "upper_mark_eV": -1.8}, "Ga 4p": {"electrons_per_atom": 3.2, "centre_eV": -2.5, "lower_mark_eV": -6.1, "upper_mark_eV": -0.4}}, "states_at_the_fermi_level_per_eV_per_atom": 0.49, "mean_states_per_eV_per_atom_in_ranges_from_the_fermi_level": {"−1.5 to 0 eV": 0.42, "−0.3 to 0 eV": 0.44, "0 to 0.3 eV": 0.46, "0 to 1.5 eV": 0.36}, "shares_at_the_fermi_level_percent": {"Sr 4d": 33, "Ga 4p": 29, "Au 5d": 4, "Ga 4s": 2, "Zn 3d": 1, "the rest": 31}, "states_at_the_fermi_level_per_eV_per_atom_of_its_element": {"Sr 4d": 0.81, "Au 5d": 0.095, "Zn 3d": 0.01, "Ga 4s": 0.053, "Ga 4p": 0.72}}, "structure": {"cell": {"a": 4.479, "b": 4.497, "c": 10.325}, "sites": [["Sr", "2a", 0, 0, 0], ["Au", "2b", 0, 0.5, 0.2522], ["Zn", "2a", 0, 0, 0.6231], ["Zn", "2b", 0, 0.5, 0.7494], ["Ga", "2a", 0, 0, 0.376]], "relaxed_in": "r²SCAN", "starting_structure": "a calculated one from the Alexandria database"}, "ground_state": {"method": "r²SCAN", "program": "our DFT code", "energy_above_hull_meV_per_atom": 56, "magnetic_order": "none"}, "notes_on_the_results": {"notes": ["Within 1.5 eV of the Fermi level the density of states, per eV and atom and averaged over about 0.1 eV, is highest (0.49) at the Fermi level. Within 1.5 eV of the Fermi level it is lowest (0.29) at the upper end of that range."]}, "run_times": {"this_property": ["Our DFT code, r²SCAN single point with density of states, 2 runs (5 atoms, 9×9×9 k-mesh, 16×16×16 k-mesh for the density of states): 34 to 38 s each on 16 vCPUs (Intel Xeon).", "Of these, the runs added for the analysis of the shells (methods run: r²SCAN) used 9.1 vCPU-minutes.", "Of these, the runs added for the analysis of the Fermi level (methods run: r²SCAN) used 10 vCPU-minutes.", "A calculation may also rest on runs that weren't added for it."]}}